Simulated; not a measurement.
{"formula": "Ag2Zn5Ga5", "space_group": "C2/m", "property": "relaxed structure and formation energy", "method": {"name": "r²SCAN", "program": "dft", "known_error": "On alloys and other crystals with few anions or none in our tests, it missed measured formation enthalpies by 0.05 eV per atom and volumes by 1.5% on average. Its competing phases and elements may have used any of our builds. Put on one zero, their energies agreed within 0.13 meV per atom in nine of ten, but about one magnetic run in fifty ended in another state."}, "notes": ["A learned potential took the relaxation's first steps, and DFT finished it. No distortion of lower symmetry was looked for, except any that an order of spins or orbitals brings, so the crystal may be unstable against one.", "The hull is built from a list of measured and predicted phases of these elements, in the same method. Most of those were relaxed by a learned potential and then loosely by DFT, which in a few left the potential's cell as it was.", "In our tests the cohesive energies of 22 transition metals missed by 0.4 eV per atom on average, and a compound carries its elements' errors in proportion.", "The states at the Fermi level are averaged over about 0.1 eV.", "A label such as Zn1 counts that element's sites, in the structure's order.", "The formation energy is relative to fcc Ag, hcp Zn and α-Ga.", "Our list of phases has no other structure of this formula, so none was compared."], "values": {"formation_energy_eV_per_atom": 0.08, "energy_above_hull_meV_per_atom": 105, "cohesive_energy_eV_per_atom": 2.19, "band_gap_eV": 0.0, "states_at_fermi_level_per_eV_per_atom": 0.31, "unenhanced_sommerfeld_coefficient_mJ_per_K2_per_mol_of_atoms": 0.74, "density_g_per_cm3": 7.37, "volume_Å3_per_atom": 16.73, "magnetic_order": "none", "dimensions_of_bonding": 3, "is_polar": false, "nearest_neighbours_Å": {"Ag–Zn": 2.65, "Zn–Ga": 2.65, "Zn–Zn": 2.65, "Ag–Ga": 2.66}, "neighbours": {"Ag": "6 Zn at 2.65 to 2.95 Å and 6 Ga at 2.66 to 3.28 Å [distorted anticuboctahedron]", "Zn1": "2 Ag at 2.65 Å, 4 Ga at 2.67 Å and 4 Zn (2 at 2.67 and 2 at 2.95 Å)", "Zn2": "3 Zn (1 at 2.65, 1 at 2.78 and 1 at 2.95 Å), 5 Ga (2 at 2.65, 2 at 2.68 and 1 at 2.74 Å) and 2 Ag at 2.67 and 2.83 Å", "Zn3": "2 Zn at 2.65 and 2.67 Å, 6 Ga at 2.67 to 3.13 Å and 3 Ag (2 at 2.80 and 1 at 2.95 Å)", "Ga1": "4 Zn at 2.65 Å, 2 Ga at 2.75 Å and 4 Ag at 3.28 Å", "Ga2": "1 Ag at 2.66 Å, 6 Zn (5 at 2.68 to 2.77 and 1 at 3.13 Å) and 4 Ga (1 at 2.75, 2 at 2.94 and 1 at 2.96 Å)", "Ga3": "5 Zn (3 at 2.67 and 2 at 2.86 Å), 3 Ag (2 at 2.77 and 1 at 3.03 Å) and 2 Ga at 2.84 and 2.96 Å"}, "lowest_mixture_of_other_formulas": [{"formula": "AgZn2", "space_group": "Fd-3m", "share_of_atoms": 0.417, "formation_energy_eV_per_atom": -0.048, "structure_is_by_analogy": true}, {"formula": "Ga", "share_of_atoms": 0.417}, {"formula": "AgZn5", "space_group": "P-62m", "share_of_atoms": 0.167, "formation_energy_eV_per_atom": -0.032, "structure_is_from": "OQMD"}], "energy_above_that_mixture_meV_per_atom": 105}, "structure": {"cell": {"a": 12.124, "b": 4.514, "c": 7.625, "beta": 105.82}, "sites": [["Ag", "4i", 0.1397, 0, 0.7872], ["Zn", "2a", 0, 0, 0], ["Zn", "4i", 0.0813, 0, 0.4018], ["Zn", "4i", 0.2209, 0, 0.1888], ["Ga", "2d", 0, 0.5, 0.5], ["Ga", "4i", 0.3036, 0, 0.6153], ["Ga", "4i", 0.3865, 0, 0.0181]], "relaxed_in": "r²SCAN", "before_relaxation": {"source": "a calculated one from the Alexandria database", "space_group": "C2/m", "cell": {"a": 12.627, "b": 4.507, "c": 7.71, "beta": 106.74}, "sites": [["Ag", "4i", 0.1343, 0, 0.7788], ["Zn", "2a", 0, 0, 0], ["Zn", "4i", 0.0837, 0, 0.3906], ["Zn", "4i", 0.2274, 0, 0.1901], ["Ga", "2d", 0, 0.5, 0.5], ["Ga", "4i", 0.3022, 0, 0.6185], ["Ga", "4i", 0.3858, 0, 0.0166]]}}, "notes_on_the_results": {"notes": ["No lower state came from starting with parallel spins."]}, "run_times": {"relaxation_and_ground_state": ["The learned potential PET-MAD, first guess at the structure, which DFT may not use (12 atoms): 13 s on 4 vCPUs (AMD EPYC).", "r²SCAN single point, 2 runs (12 atoms): 15 s (60 k-points, spin-polarised) and 16 s (192 k-points, light settings) on 4 vCPUs (AMD EPYC).", "r²SCAN single point, 3 runs (12 atoms): from 8 s (192 k-points, spin-polarised, light settings) to 16 s (480 k-points) on 16 vCPUs (AMD EPYC), summing to 34 s.", "r²SCAN relaxation, 2 runs (12 atoms): 13 s (200 k-points, 7 steps) and 47 s (480 k-points, 10 steps) on 16 vCPUs (AMD EPYC).", "r²SCAN single point with band energies (12 atoms, 240 k-points, bands at 362 k-points): 20 s on 16 vCPUs (AMD EPYC).", "Together these used 33 vCPU-minutes."]}}